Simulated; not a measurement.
{"formula": "Mn2Pd3Pt4", "space_group": "C2/m", "property": "relaxed structure and formation energy", "method": {"name": "r²SCAN", "program": "our DFT code", "known_error": "On magnetic metals in our tests, it missed measured formation enthalpies by 0.08 eV per atom and volumes by 2% on average. Its competing phases and elements may have used any of our builds. Put on one zero, their energies agreed within 0.13 meV per atom in nine of ten, but about one magnetic run in fifty ended in another state."}, "notes": ["A learned potential took the relaxation's first steps, and DFT finished it. No distortion of lower symmetry was looked for, except any that an order of spins or orbitals brings, so the crystal may be unstable against one.", "The values with spin–orbit coupling rest on a further run, with no atom moved and the spins started along c. All the others leave it out. In our tests on six compounds, our DFT code and VASP differed by 0.01 eV per atom on average in the coupling's effect on the formation energy.", "The hull is built from a list of measured and predicted phases of these elements, in the same method. Most of those were relaxed by a learned potential and then loosely by DFT, which in a few left the potential's cell as it was.", "In our tests the cohesive energies of 22 transition metals missed by 0.4 eV per atom on average, and a compound carries its elements' errors in proportion.", "The states at the Fermi level are averaged over about 0.1 eV.", "A label such as Pd1 counts that element's sites, in the structure's order.", "The formation energy is relative to antiferromagnetic δ-Mn (lower in r²SCAN than its usual form), fcc Pd (ferromagnetic in r²SCAN, unlike the real metal; the moments lower that metal by about 10 meV per Pd atom) and fcc Pt.", "Our list of phases has no other structure of this formula, so none was compared.", "A non-collinear magnetic order, of which none was calculated, may be lower.", "r²SCAN can give a metal moments that are too large, or that the real one lacks, and can choose the wrong order."], "values": {"formation_energy_eV_per_atom": -0.395, "energy_above_hull_meV_per_atom": 25, "cohesive_energy_eV_per_atom": 5.0, "band_gap_eV": 0.0, "states_at_fermi_level_per_eV_per_atom": 0.72, "unenhanced_sommerfeld_coefficient_mJ_per_K2_per_mol_of_atoms": 1.71, "density_g_per_cm3": 14.92, "volume_Å3_per_atom": 14.96, "magnetic_order": "antiferromagnetic", "kind_of_order_is_decided_in_this_method": true, "net_moment_μB_per_formula_unit": 0.0, "formation_energy_with_spin_orbit_eV_per_atom": -0.382, "band_gap_with_spin_orbit_eV": 0.0, "states_at_fermi_level_with_spin_orbit_per_eV_per_atom": 0.72, "dimensions_of_bonding": 3, "is_polar": false, "nearest_neighbours_Å": {"Mn–Pd": 2.73, "Mn–Pt": 2.74, "Pd–Pt": 2.74}, "neighbours": {"Mn": "5 Pd (1 at 2.73, 2 at 2.76 and 2 at 2.78 Å) and 7 Pt (2 at 2.74, 1 at 2.75 and 4 at 2.78 Å) [cuboctahedron]", "Pd1": "8 Pt (2 at 2.74, 2 at 2.75 and 4 at 2.77 Å) and 4 Mn at 2.76 Å [cuboctahedron]", "Pd2": "3 Mn (1 at 2.73 and 2 at 2.78 Å), 3 Pd (2 at 2.74 and 1 at 2.78 Å) and 6 Pt (4 at 2.78 and 2 at 2.79 Å) [cuboctahedron]", "Pt1": "3 Mn (1 at 2.74 and 2 at 2.78 Å), 6 Pd (1 at 2.74, 4 at 2.78 and 1 at 2.79 Å) and 3 Pt (2 at 2.75 and 1 at 2.78 Å) [cuboctahedron]", "Pt2": "4 Mn (1 at 2.74, 1 at 2.75 and 2 at 2.78 Å), 4 Pt at 2.75 Å and 4 Pd (1 at 2.75, 2 at 2.77 and 1 at 2.79 Å) [cuboctahedron]"}, "shortest_distances_of_other_pairs_Å": {"Mn–Mn": 3.86}, "lowest_mixture_of_other_formulas": [{"formula": "Mn2PdPt5", "space_group": "Pbam", "share_of_atoms": 0.667, "formation_energy_eV_per_atom": -0.491, "structure_is_from": "Alexandria"}, {"formula": "MnPd5", "space_group": "Cmmm", "share_of_atoms": 0.167, "formation_energy_eV_per_atom": -0.261, "structure_is_by_analogy": true}, {"formula": "MnPd4Pt", "space_group": "Cmmm", "share_of_atoms": 0.167, "formation_energy_eV_per_atom": -0.294, "structure_is_by_analogy": true}], "energy_above_that_mixture_meV_per_atom": 25}, "structure": {"cell": {"a": 8.748, "b": 3.931, "c": 8.267, "beta": 108.74}, "sites": [["Mn", "4i", 0.335, 0, 0.7789], ["Pd", "2a", 0, 0, 0], ["Pd", "4i", 0.3325, 0, 0.4474], ["Pt", "4i", 0.0039, 0, 0.6693], ["Pt", "4i", 0.3324, 0, 0.1094]], "relaxed_in": "r²SCAN", "before_relaxation": {"source": "a calculated one from the Alexandria database", "space_group": "C2/m", "cell": {"a": 8.771, "b": 3.97, "c": 8.308, "beta": 108.65}, "sites": [["Mn", "4i", 0.3346, 0, 0.7806], ["Pd", "2a", 0, 0, 0], ["Pd", "4i", 0.3327, 0, 0.4483], ["Pt", "4i", 0.0047, 0, 0.6694], ["Pt", "4i", 0.3333, 0, 0.1097]]}}, "run_times": {"relaxation_and_ground_state": ["The learned potential PET-OMat, first guess at the structure, which DFT may not use (9 atoms): 14 s on 4 vCPUs (AMD EPYC).", "Our DFT code, r²SCAN single point (9 atoms, 72 k-points, spin-polarised): 12 s on 4 vCPUs (AMD EPYC).", "Our DFT code, r²SCAN single point, 17 runs (spin-polarised): from 11 s (9 atoms, 320 k-points, light settings) to 53 s (36 atoms, 80 k-points, light settings) on 16 vCPUs (AMD EPYC), summing to 7.3 min.", "Our DFT code, r²SCAN relaxation, 3 runs (9 atoms, spin-polarised): from 17 s (288 k-points, 5 steps) to 45 s (675 k-points, 4 steps) on 16 vCPUs (AMD EPYC), summing to 88 s.", "Our DFT code, r²SCAN single point with band energies (9 atoms, 675 k-points, bands at 482 k-points, spin-polarised): 62 s on 16 vCPUs (AMD EPYC).", "Our DFT code, r²SCAN single point with density of states (9 atoms, 144 k-points, 1,152-point k-mesh for the density of states, spin-polarised): 31 s on 16 vCPUs (AMD EPYC).", "Our DFT code, r²SCAN+SOC single point with density of states (9 atoms, 144 k-points, 1,152-point k-mesh for the density of states): 2.1 min on 16 vCPUs (AMD EPYC).", "Together these used 3.3 vCPU-hours."]}}